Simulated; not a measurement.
{"formula": "SnMo6S8", "space_group": "R-3", "property": "electric field gradients and quadrupole couplings", "method": {"name": "r²SCAN", "program": "dft", "known_error": "In our tests on 74 crystals, 83 quadrupole couplings of various elements lay typically 10% from the measured ones, and within 25% four times in five, though small ones can be far off."}, "notes": ["The gradients are for atoms at rest. Vzz is the tensor's principal value of largest size. A coupling is the size of eQVzz/h, for the isotope's tabulated quadrupole moment Q (Stone, IAEA, INDC(NDS)-0833, 2021). A site's number counts its element's sites in the structure's order.", "Spin–orbit coupling is left out, which can move the gradients at and beside Sn. In our tests it moved some heavy elements' by next to nothing, and Bi's in Bi₂Se₃ by over half."], "caution": "Some of these results are doubtful; see the notes after them.", "values": {"sites": {"Sn": {"Vzz_1e21_V_per_m2": -12.3, "asymmetry": 0.0}, "Mo": {"Vzz_1e21_V_per_m2": -2.61, "asymmetry": 0.98, "isotope": "95Mo", "quadrupole_coupling_size_MHz": 1.39, "highest_NQR_line_MHz": 0.369}, "S1": {"Vzz_1e21_V_per_m2": 2.08, "asymmetry": 0.0, "Vzz_axis": "along c", "isotope": "33S", "quadrupole_coupling_size_MHz": 3.49, "highest_NQR_line_MHz": 1.74}, "S2": {"Vzz_1e21_V_per_m2": -3.81, "asymmetry": 0.12, "Vzz_axis": "at 54° to its shortest bond (to Mo)", "isotope": "33S", "quadrupole_coupling_size_MHz": 6.39, "highest_NQR_line_MHz": 3.2}}}, "structure": {"cell": {"a": 9.273, "c": 11.417}, "sites": [["Sn", "3a", 0, 0, 0], ["Mo", "18f", 0.014, 0.1719, 0.4031], ["S", "6c", 0, 0, 0.2418], ["S", "18f", 0.0085, 0.3774, 0.2516]], "relaxed_in": "r²SCAN", "starting_structure": "a calculated one from the Materials Project"}, "ground_state": {"method": "r²SCAN", "program": "dft", "energy_above_hull_meV_per_atom": 29, "magnetic_order": "none"}, "notes_on_the_results": {"notes": ["By Löwdin's projections, S1's p orbital along the axis of Vzz holds 1.44 electrons, and the two across it 1.52 each on average; S2's p orbital along the axis of Vzz holds 1.57 electrons, and the two across it 1.48 each on average. These counts move charge from anions to cations, so they compare only between sites with like neighbours, and to about 0.03 electron. In our tests an imbalance of under 0.2 electron followed the gradient poorly.", "At Sn and Mo, a coarser mesh of k-points may change the gradient by up to a quarter, or by 0.04 × 10²¹ V/m² where it is small.", "Where the asymmetry is near 1, Vzz's sign and axis say little.", "The remaining notes are on the crystal's structure and ground state.", "The ground state's Fermi level lies about 0.3 eV below a gap of about 1.1 eV, with 2 holes between them for every 15 atoms."]}, "run_times": {"this_property": ["r²SCAN single point with electric field gradients, 2 runs (15 atoms): 7 s (324 k-points) and 12 s (686 k-points) on 16 vCPUs (AMD EPYC).", "r²SCAN single point (15 atoms, 324 k-points): 9 s on 16 vCPUs (AMD EPYC).", "Together these used 7.5 vCPU-minutes."]}}